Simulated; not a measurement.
{"formula": "Ru2I5Cl", "space_group": "Amm2", "property": "Mössbauer parameters", "of": {"nucleus": "99Ru"}, "method": {"name": "r²SCAN+rVV10", "program": "dft", "known_error": "In our tests its isomer shifts missed 11 measured ones by 0.06 mm/s on average, of a range of 1.9."}, "notes": ["The parameters are for atoms at rest. Velocities are for the γ ray of 89.4 keV. The coupling is eQVzz, for the excited level's tabulated quadrupole moment Q of +231 mb (Stone, IAEA, INDC(NDS)-0833, 2021).", "The isomer shift is against Ru metal, from the density at the nucleus by a straight line that is fitted to the measured shifts of 11 sites. Four of those are complex ions, which we calculated in salts of our own choice. We haven't compared this nucleus's calculated couplings with measured ones.", "Spin–orbit coupling is left out, which can move the gradients at and beside I. In our tests it moved some heavy elements' by next to nothing, and Bi's in Bi₂Se₃ by over half.", "The remaining notes are on the crystal's structure and ground state.", "The ground state's two gaps alone don't show whether spin–orbit coupling has inverted the bands."], "caution": "The crystal's structure or ground state is in some doubt; see the notes after the results.", "values": {"sites": {"Ru": {"isomer_shift_mm_per_s": -0.69, "quadrupole_coupling_mm_per_s": 1.11, "Vzz_1e21_V_per_m2": 14.3, "asymmetry": 0.11, "Vzz_axis": "along a"}}}, "structure": {"cell": {"a": 6.106, "b": 12.088, "c": 6.826}, "sites": [["Ru", "4c", 0.2786, 0, 0], ["I", "2a", 0, 0, 0.3053], ["I", "4d", 0, 0.1509, 0.8372], ["I", "4e", 0.5, 0.1611, 0.1715], ["Cl", "2b", 0.5, 0, 0.7145]], "relaxed_in": "r²SCAN+rVV10", "starting_structure": "a calculated one from the Open Quantum Materials Database"}, "ground_state": {"method": "r²SCAN+rVV10", "program": "dft", "energy_above_hull_meV_per_atom": 12, "magnetic_order": "none"}, "notes_on_the_results": {"notes": ["By Löwdin's projections, Ru's d orbitals hold 7.21 electrons, and dxy + dx²−y² − (dxz + dyz)/2 − dz² is +0.41, with z along the axis of Vzz. These counts move charge from anions to cations, so they compare only between sites with like neighbours, and to about 0.03 electron. A positive imbalance makes Vzz more positive, but uneven p orbitals, which aren't counted, often outweigh it.", "The remaining notes are on the crystal's structure and ground state.", "The ground state's bands, in r²SCAN+rVV10, touch or overlap only slightly, and that functional can close a real gap."]}, "run_times": {"this_property": ["r²SCAN+rVV10 single point with electric field gradients, 2 runs (8 atoms): 14 s (768 k-points) and 38 s (1,536 k-points) on 16 vCPUs.", "r²SCAN+rVV10 single point (8 atoms, 320 k-points): 96 s on 4 vCPUs (Intel Xeon).", "Together these used 20 vCPU-minutes."]}}